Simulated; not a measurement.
{"formula": "CsSrGaSe3", "space_group": "Cmcm", "property": "refractive index and optical absorption", "method": {"name": "r²SCAN+rVV10 by independent particles, moved to HSE06's gap, without excitons, local fields, phonons or spin–orbit coupling", "program": "dft", "known_error": "In our tests on 54 crystals with direct gaps over 1.2 eV, it missed the refractive index measured below the gap by 3% on average, while Abbe numbers were about a quarter too high, and absorption near the edge was often only half the measured."}, "notes": ["The onsets share the error of HSE06's gap. In our tests on 150 semiconductors to which it gave 1 to 4 eV, HSE06 missed the measured gap by 0.3 eV on average, and was up to about 1 eV too narrow in ionic ones.", "The remaining notes are on the crystal's structure and ground state.", "The gap in r²SCAN+rVV10 is typically 20 to 30% too narrow, by our tests."], "values": {"refractive_index_at_long_wavelengths": 2.15, "electronic_permittivity": 4.63, "refractive_index_at_589_nm": 2.3, "refractive_index_at_589_nm_by_polarisation": {"along a": 2.38, "along b": 2.24, "along c": 2.28}, "birefringence_at_long_wavelengths": 0.052, "birefringence_at_589_nm": 0.138, "abbe_number": null, "onset_of_direct_absorption_at_1_per_μm_eV": 2.26, "onset_above_band_gap_eV": 0.13, "onset_of_direct_absorption_at_10_per_μm_eV": 4.2, "direct_absorption_at_589_nm_per_μm": 0, "efficiency_of_an_ideal_solar_cell_0.5_μm_thick_by_direct_absorption_percent": 15.3}, "structure": {"cell": {"a": 4.232, "b": 15.849, "c": 11.868}, "sites": [["Cs", "4c", 0, 0.2661, 0.25], ["Sr", "4a", 0, 0, 0], ["Ga", "4c", 0, 0.551, 0.25], ["Se", "4c", 0, 0.9542, 0.25], ["Se", "8f", 0, 0.3725, 0.5798]], "relaxed_in": "r²SCAN+rVV10", "starting_structure": "a calculated one from the Open Quantum Materials Database"}, "ground_state": {"method": "r²SCAN+rVV10", "program": "dft", "energy_above_hull_meV_per_atom": 71, "magnetic_order": "none"}, "notes_on_the_results": {"notes": ["Every transition is moved up by 0.59 eV, which makes the least direct gap 2.13 eV, as in HSE06. That is also its band gap.", "The transition across r²SCAN+rVV10's least direct gap, at Γ, is weak: its Kane energy 2|p|²/m is 0.86 eV, as a mean over polarisations (2.6 along a, 0.00 along b and 0.00 along c). That is summed over the 2 transitions within about 0.03 eV of the lowest. The first transition at that point whose mean Kane energy is 1 eV or more lies 0.46 eV higher.", "Some polarisation reaches 1 per μm at 2.17 eV, and at 2.88 eV all of them do, a spread of 0.70 eV. By axis, it is first reached at 2.17 eV along a, 2.59 eV along b and 2.88 eV along c.", "Up to 9 eV, the mean ε₂, smoothed by 0.1 eV, has peaks of 7.1 at 5.6 eV and 7.1 at 7.7 eV.", "The mean index rises by 0.1128 from 656 to 486 nm, for an Abbe number of 11.6, which doesn't count, since the crystal absorbs at or near those wavelengths.", "Sunlight (AM1.5G) offers 11.9 mA/cm² above the band gap of 2.13 eV, of which a film 500 nm thick on a mirror, with no reflection at its front, absorbs 9.1. With only the radiative loss of a perfect absorber with that gap, a film's efficiency would be 15.3%."]}, "run_times": {"this_property": ["HSE06 single point with band energies (12 atoms, 24 k-points, bands at 2 k-points): 30 s on 16 vCPUs (AMD EPYC).", "r²SCAN+rVV10 single point with independent-particle optics (12 atoms, 81 k-points, 159 bands, k·p interpolation between the k-points): 2.7 min on 4 vCPUs (Intel Xeon).", "r²SCAN+rVV10 single point with independent-particle optics (12 atoms, 81 k-points, 1 k-point for the optics, 34 empty bands): 76 s on 4 vCPUs (Intel Xeon).", "Together these used 24 vCPU-minutes."]}}